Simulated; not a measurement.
{"formula": "K2PdAs2", "space_group": "Cmcm", "property": "electric field gradients and quadrupole couplings", "method": {"name": "r²SCAN+rVV10", "program": "dft", "known_error": "In our tests on 74 crystals, 83 quadrupole couplings of various elements lay typically 10% from the measured ones, and within 25% four times in five, though small ones can be far off."}, "notes": ["The gradients are for atoms at rest. Vzz is the tensor's principal value of largest size. A coupling is the size of eQVzz/h, for the isotope's tabulated quadrupole moment Q (Stone, IAEA, INDC(NDS)-0833, 2021). A site's number counts its element's sites in the structure's order."], "caution": "Some of these results are doubtful; see the notes after them.", "values": {"sites": {"K1": {"Vzz_1e21_V_per_m2": 1.95, "asymmetry": 0.56, "isotope": "39K", "quadrupole_coupling_size_MHz": 2.84, "highest_NQR_line_MHz": 1.49}, "K2": {"Vzz_1e21_V_per_m2": 1.82, "asymmetry": 0.59, "isotope": "39K", "quadrupole_coupling_size_MHz": 2.65, "highest_NQR_line_MHz": 1.4}, "Pd": {"Vzz_1e21_V_per_m2": null}, "As": {"Vzz_1e21_V_per_m2": 13.7, "asymmetry": 0.02, "Vzz_axis": "at 18° to its shortest bond (to As)", "isotope": "75As", "quadrupole_coupling_size_MHz": 103, "highest_NQR_line_MHz": 51.3}}}, "structure": {"cell": {"a": 6.437, "b": 14.308, "c": 5.954}, "sites": [["K", "4c", 0, 0.2046, 0.25], ["K", "4c", 0, 0.5821, 0.25], ["Pd", "4a", 0, 0, 0], ["As", "8g", 0.1871, 0.8869, 0.25]], "relaxed_in": "r²SCAN+rVV10", "starting_structure": "a calculated one from the Materials Project"}, "ground_state": {"method": "r²SCAN+rVV10", "program": "dft", "energy_above_hull_meV_per_atom": 0, "magnetic_order": "none"}, "notes_on_the_results": {"notes": ["In 10²¹ V/m², Vzz comes out as −3.15 (asymmetry 0.87) at Pd. That isn't given as a value, since it's what is left of large parts that cancel, on which our codes have disagreed.", "Among the atoms of As, Vzz lies along 2 different directions.", "By Löwdin's projections, As's p orbital along the axis of Vzz holds 1.09 electrons, and the two across it 1.42 each on average. These counts move charge from anions to cations, so they compare only between sites with like neighbours, and to about 0.03 electron. In our tests such counts followed large changes of a gradient, but not always those of about 10%.", "Where the asymmetry is near 1, Vzz's sign and axis say little.", "The remaining notes are on the crystal's structure and ground state.", "At its size, the gap in r²SCAN+rVV10 is typically 20 to 40% too narrow, by our tests, and can be under half the real one."]}, "run_times": {"this_property": ["r²SCAN+rVV10 single point with electric field gradients (10 atoms, 160 k-points): 18 s on 4 vCPUs (AMD EPYC).", "r²SCAN+rVV10 single point (10 atoms, 160 k-points): 30 s on 4 vCPUs (AMD EPYC).", "Together these used 3.2 vCPU-minutes."]}}